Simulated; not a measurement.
{"formula": "V4CNS2", "space_group": "P-3m1", "property": "band gap", "method": {"name": "HSE06, without phonons or spin–orbit coupling", "program": "dft", "known_error": "In our tests HSE06 gave no result for about one crystal in 500."}, "notes": ["The remaining notes are on the crystal's structure and ground state.", "r²SCAN can give a metal moments that are too large, or that the real one lacks, and can choose the wrong order."], "structure": {"cell": {"a": 3.154, "c": 10.682}, "sites": [["V", "2d", "1/3", "2/3", 0.0911], ["V", "2d", "1/3", "2/3", 0.408], ["C", "1a", 0, 0, 0], ["N", "1b", 0, 0, 0.5], ["S", "2d", "1/3", "2/3", 0.753]], "relaxed_in": "r²SCAN", "starting_structure": "a calculated one from the Open Quantum Materials Database"}, "values": {"band_gap_eV": null}, "ground_state": {"method": "r²SCAN", "program": "dft", "energy_above_hull_meV_per_atom": 158, "band_gap_eV": 0.0, "magnetic_order": "antiferromagnetic"}, "notes_on_the_results": {"notes": ["HSE06 gave no result. The run of HSE06 didn't finish."]}, "run_times": {"this_property": ["HSE06 single point with band energies, unfinished (16 atoms, 144 k-points, bands at 8 k-points, spin-polarised): 5.0 h on 16 vCPUs (AMD EPYC).", "PBEsol+U single point, 5 runs (16 atoms, 25 k-points, spin-polarised): 6 to 35 s each on 4 vCPUs, summing to 80 s.", "PBEsol+U search for the lowest filling of the orbitals (16 atoms, 25 k-points, spin-polarised, light settings): 5.6 min on 4 vCPUs (Intel Xeon).", "HSE06 single point, with its SCF unconverged (16 atoms, 144 k-points, spin-polarised): 76 s on 16 vCPUs (AMD EPYC).", "HSE06 single point, unfinished (16 atoms, 144 k-points, spin-polarised): 5.0 h on 16 vCPUs (Intel Xeon).", "Together these used 161 vCPU-hours."]}}